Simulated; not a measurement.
{"formula": "Y2Mg3Cu2", "space_group": "C2/m", "property": "Bader charges", "method": {"name": "r²SCAN, with Bader's analysis of the density", "program": "our DFT code", "known_error": "In our tests on over 100 crystals, our DFT code's and VASP's mean charges of an element differed by 0.01 e in the median, and by about 0.3 e at most, in perchlorates, where our DFT code's match a calculation with all the electrons."}, "notes": ["A Bader charge is not an oxidation state: in a salt it's usually smaller, and in an alloy it also counts how the atoms share the space.", "Our own script averages the atoms' charges, and gives any maximum of the density on a bond between two like atoms of a non-metal or metalloid to those atoms.", "Electrons between the atoms, as in an electride, count as an atom's unless the density has a maximum there."], "values": {"mean_charges_e": {"Y": 1.46, "Mg": 0.62, "Cu": -2.39}, "mean_basin_volumes_Å3": {"Y": 18.7, "Mg": 16.2, "Cu": 33.5}}, "structure": {"cell": {"a": 10.234, "b": 4.083, "c": 7.367, "beta": 96.68}, "sites": [["Y", "4i", 0.3717, 0, 0.6401], ["Mg", "2a", 0, 0, 0], ["Mg", "4i", 0.3176, 0, 0.1422], ["Cu", "4i", 0.0804, 0, 0.6407]], "relaxed_in": "r²SCAN", "starting_structure": "a calculated one from the Alexandria database"}, "ground_state": {"method": "r²SCAN", "program": "our DFT code", "energy_above_hull_meV_per_atom": 21, "magnetic_order": "none"}, "run_times": {"this_property": ["Our DFT code, r²SCAN single point with Bader charges (7 atoms, 576 k-points): 36 s on 4 vCPUs (AMD EPYC)."]}}